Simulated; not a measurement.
{"formula": "NiGa2Cl8", "space_group": "C2/c", "property": "relaxed structure and formation energy", "method": {"name": "r²SCAN+U+rVV10 (U = 2.4 eV on Ni)", "program": "dft", "known_error": "On oxides and halides with a U in our tests, it missed measured formation enthalpies by 0.03 eV per atom and volumes by 2% on average. Its competing phases and elements may have used any of our builds. Put on one zero, their energies agreed within 0.13 meV per atom in nine of ten, but about one magnetic run in fifty ended in another state."}, "notes": ["The hull is built from a list of measured and predicted phases of these elements, in the same method. Most of those were relaxed by a learned potential and then loosely by DFT, which in a few left the potential's cell as it was.", "The energies of the metals with a U, and of O₂, F₂ and Cl₂, each have a shift that is fitted to measured formation enthalpies.", "A label such as Cl1 counts that element's sites, in the structure's order.", "The formation energy is relative to Ni's fitted energy, α-Ga and Cl₂'s fitted energy.", "Our list of phases has no other structure of this formula, so none was compared.", "In our tests on five chlorides and bromides, the gap in r²SCAN with a U was up to 1.5 eV too narrow.", "r²SCAN+U+rVV10 can choose the wrong magnetic order, or give one to a crystal that really has none."], "caution": "Some of these results are doubtful; see the notes after them.", "structure": {"cell": {"a": 16.853, "b": 7.423, "c": 11.56, "beta": 131.81}, "sites": [["Ni", "4e", 0, -0.0078, 0.25], ["Ga", "8f", 0.0881, 0.2533, 0.5358], ["Cl", "8f", 0.0735, 0.223, 0.1963], ["Cl", "8f", 0.0866, 0.248, 0.725], ["Cl", "8f", 0.1557, 0.0057, 0.5227], ["Cl", "8f", 0.1654, 0.4938, 0.5565]], "relaxed_in": "r²SCAN+U+rVV10 (U = 2.4 eV on Ni)", "before_relaxation": {"source": "a calculated one from the Materials Project", "space_group": "C2/c", "cell": {"a": 17.016, "b": 7.855, "c": 11.616, "beta": 130.65}, "sites": [["Ni", "4e", 0, 0.0019, 0.25], ["Ga", "8f", 0.084, 0.2439, 0.5334], ["Cl", "8f", 0.0723, 0.2162, 0.1936], ["Cl", "8f", 0.0836, 0.2272, 0.7227], ["Cl", "8f", 0.1506, 0.0127, 0.5147], ["Cl", "8f", 0.1582, 0.4751, 0.556]]}}, "values": {"formation_energy_eV_per_atom": -1.225, "energy_above_hull_meV_per_atom": 0, "band_gap_eV": 3.3, "gap_is_direct": false, "least_direct_gap_eV": 3.34, "density_g_per_cm3": 2.97, "volume_Å3_per_atom": 24.5, "magnetic_order": "antiferromagnetic", "kind_of_order_is_decided_in_this_method": false, "net_moment_μB_per_formula_unit": 0.0, "dimensions_of_bonding": 1, "is_polar": false, "nearest_neighbours_Å": {"Ga–Cl": 2.13, "Ni–Cl": 2.41}, "neighbours": {"Ni": "6 Cl (2 at 2.41, 2 at 2.43 and 2 at 2.44 Å) [NiCl₆ octahedron, angles 86 to 95°]", "Ga": "4 Cl (1 at 2.13, 1 at 2.20 and 2 at 2.22 Å) [GaCl₄ tetrahedron, angles 96 to 114°]", "Cl1": "1 Ga at 2.22 Å and 1 Ni at 2.43 Å (Ga–Cl–Ni 87°)", "Cl2": "1 Ga at 2.20 Å and 1 Ni at 2.44 Å (Ga–Cl–Ni 122°)", "Cl3": "1 Ga at 2.22 Å and 1 Ni at 2.41 Å (Ga–Cl–Ni 88°)", "Cl4": "1 Ga at 2.13 Å"}, "shortest_distances_of_other_pairs_Å": {"Ni–Ga": 3.21}, "lowest_mixture_of_other_formulas": [{"formula": "GaCl3", "space_group": "P2_1/c", "share_of_atoms": 0.727, "formation_energy_eV_per_atom": -1.282, "structure_is_by_analogy": true}, {"formula": "NiCl2", "space_group": "R-3m", "share_of_atoms": 0.273, "formation_energy_eV_per_atom": -1.039, "structure_is_from": "the Materials Project"}], "energy_above_that_mixture_meV_per_atom": -9}, "notes_on_the_results": {"notes": ["DFT reaches this structure both by itself and after a learned potential has taken the relaxation's first steps. No distortion of lower symmetry was looked for, except any that an order of spins or orbitals brings, so the crystal may be unstable against one.", "The lowest orders that were compared lie within 1 meV per magnetic atom of each other, so in this method the crystal would order only below about 10 K, if at all, unless other pairs of spins couple more strongly.", "Through its 6 Cl, Ni shares edges with 2 Ga, and corners with 2 Ga. Through its 4 Cl, Ga shares an edge with 1 Ni, and a corner with 1 Ni.", "The strongest bonds, judged by their lengths, form chains, and the shortest contact between those is Cl–Cl at 3.57 Å.", "The GaCl₃ in the mixture lies 5 meV per atom below a measured form, which is in space group C2/m (COD 8103997).", "The magnetic order is undecided, since the lowest states are too close to rank with confidence.", "Occupations of the d shells' natural orbitals, out of 1 for each spin, with U = 2.4 eV on Ni: Ni, majority 1.00 × 5 and minority 1.00 × 3, 0.18, 0.16.", "The band gap is indirect, from Γ to the zone-boundary point k = (0.5, 0.5, −0.5). The least direct gap lies at the zone-boundary point k = (0.5, 0.5, 0). Here k is in the reciprocal axes of the conventional cell."]}, "run_times": {"relaxation_and_ground_state": ["The learned potential PET-OMat, first guess at the structure, which DFT may not use (22 atoms): 15 s on 4 vCPUs (Intel Xeon).", "r²SCAN+U+rVV10 single point, 15 runs (spin-polarised): from 9 s (22 atoms, 18 k-points, light settings) to 17 s (44 atoms, 12 k-points, light settings) on 16 vCPUs (AMD EPYC), summing to 3.4 min.", "r²SCAN+U+rVV10 single point (22 atoms, 18 k-points, light settings): 17 s on 4 vCPUs (AMD EPYC).", "r²SCAN+U+rVV10 relaxation, 5 runs (22 atoms, spin-polarised): from 12 s (18 k-points, 2 steps) to 40 s (75 k-points, 2 steps) on 16 vCPUs (AMD EPYC), summing to 2.2 min.", "r²SCAN+U+rVV10 single point with band energies, 2 runs (22 atoms, 75 k-points, spin-polarised): 66 s (bands at 52 k-points) and 84 s (bands at 47 k-points) on 16 vCPUs (AMD EPYC).", "Together these used 2.2 vCPU-hours."]}}